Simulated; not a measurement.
{"formula": "In2Te3", "space_group": "I4_1md", "property": "point defect", "of": {"defect": "interstitial In"}, "method": {"name": "DD-RSH-CAM supercell at one k-point, with the atoms held where r²SCAN+rVV10 left them after a search in PBEsol, and corrected for its size", "program": "VASP 6.6.1, with our DFT code for the band gap and the permittivities, and pydefect 0.10.1 for the correction"}, "notes": ["Charges from +3 to +1 were calculated, in a supercell of 50 atoms whose images lie 12.4 Å apart. There, at one mean-value k-point, away from Γ, VASP relaxed ten defect structures with PBEsol, and then, with r²SCAN+rVV10, the best at each charge that the defect held. A relaxation stops, often at its first step in the second functional, once it is predicted to gain under 4 meV more in the first or 8 meV in the second, and that gain is counted. One that runs out of steps may have up to 50 meV left. The size correction (after Kumagai and Oba) uses a static permittivity of 8.1 to 9.8 by axis.", "Each charge's spin was chosen at a k-point that splits degenerate levels, and in PBEsol unless another came close there, so a higher one may be the true one. Only its likeliest places were calculated, so a lower one may have been missed. Only the nearest neighbours are listed, so longer bonds may be left out.", "The remaining notes are on the crystal's structure and ground state.", "The gap in r²SCAN+rVV10 is typically 20 to 30% too narrow, by our tests.", "With spin–orbit coupling a gap in r²SCAN+rVV10 is usually too narrow, so it needn't be nearer the real one than the gap without."], "caution": "Some of these results are doubtful; see the notes after them.", "values": {"host_band_gap_eV": 2.31, "stable_charges": [3, 2, 1, 0], "further_charges_may_be_stable": true, "transition_levels": [{"charges": "+3/+2", "above_valence_band_eV": 0.16, "below_conduction_band_eV": 2.15}, {"charges": "+2/+1", "above_valence_band_eV": 0.25, "below_conduction_band_eV": 2.06}, {"charges": "+1/0", "above_valence_band_eV": 2.24, "below_conduction_band_eV": 0.07, "kind": "shallow donor"}]}, "structure": {"cell": {"a": 8.071, "c": 12.424}, "sites": [["In", "8b", 0, 0.2342, 0], ["Te", "4a", 0, 0, 0.6119], ["Te", "8b", 0, 0.2385, 0.2251]], "relaxed_in": "r²SCAN+rVV10", "starting_structure": "a calculated one from the Alexandria database"}, "ground_state": {"method": "r²SCAN+rVV10", "program": "our DFT code", "energy_above_hull_meV_per_atom": 39, "magnetic_order": "none"}, "notes_on_the_results": {"notes": ["VASP then ran DD-RSH-CAM on three of the defect's structures and on the perfect cell, with the atoms held. Those are the states that were stable in r²SCAN or might become so, and the hybrid hasn't tested any other charge. The valence-band top is the perfect cell's highest level, moved by r²SCAN's step from its k-point to the true top, and the gap of 2.3 eV is DD-RSH-CAM's by our DFT code. These values leave out spin–orbit coupling, which narrows the ground state's gap by 0.21 eV. DD-RSH-CAM's share of exact exchange falls from 100% at short range to 15% at long range, which is the inverse of the crystal's electronic permittivity, and is half way between at 0.4 Å.", "As the Fermi level rises through the gap, the defect's charge goes from +3 to +2, then +1, then 0. (+3/+2) lies 0.16 eV above the valence-band top and 2.15 eV below the conduction-band bottom. (+2/+1) lies 0.25 eV above the valence-band top and 2.06 eV below the conduction-band bottom. (+1/0) is shallow: no supercell had that charge, and a hydrogen-like model with a calculated band mass of 0.41 free-electron masses binds it by roughly 0.065 eV. No negative state was found to be stable in the gap.", "Counting from the valence-band top, the study from r²SCAN+rVV10's energies, in HSE06's gap of 1.9 eV, has (+1/0) shallow, about 0.065 eV from the conduction-band bottom by a hydrogen-like model.", "At a charge of +3, it has 5 Te at 2.95 to 3.10 Å, and 2 Te atoms have moved 1.0 Å towards it. At a charge of +2, with one unpaired electron and 75% of the atoms' spin on one In and three Te, it has 5 Te at 3.10 to 3.33 Å, and 3 Te atoms have moved 0.7 to 0.9 Å off their sites. At a charge of +1, it has 6 Te at 3.18 to 3.80 Å, and one Te atom has moved 1.2 Å away from it.", "At a charge of +3 at least one starting structure didn't settle, or rearranged the whole cell, and is left out. No run was made at a charge of 0, so a deeper state there isn't ruled out. No run was made at a negative charge, since the search stops where PBEsol shows no level of the defect's own for more electrons, so such a state isn't ruled out. That near the valence-band top, and at so high a charge, (+3/+2) and (+2/+1) may not lie in the gap at all, given the error of the correction for the cell's size.", "A shallow level's depth isn't the hybrid's own, since the model takes its mass and permittivity from the study in r²SCAN. The charge +2 is stable by only 0.04 eV, which is within this method's error, so it may not be stable at all.", "The remaining notes are on the crystal's structure and ground state.", "The crystal lies 39 meV per atom above another structure of this formula, one from our own calculations in space group Cc."], "on_the_method": {"known_error": "This sort of defect wasn't checked systematically, but donors' levels deeper than 0.1 eV were 0.4 eV from measured ones on average, and anion vacancies' 0.2 eV."}}, "run_times": {"this_property": ["Our DFT code, r²SCAN DFPT permittivity and Born charges with their ground state (10 atoms, 75 k-points, further k-points of its own for the field's response): 66 s on 16 vCPUs (AMD EPYC).", "Our DFT code, RPA@r²SCAN dielectric matrix at one q-point with its ground state (10 atoms, 1 k-point, 1,688 empty bands, 150 eV screening cutoff): 46 s on 16 vCPUs (Intel Xeon).", "Our DFT code, DD-RSH-CAM single point (10 atoms, 75 k-points): 1.9 min on 16 vCPUs (AMD EPYC).", "Our DFT code, DD-RSH-CAM's screened stand-in single point with band energies (10 atoms, 75 k-points, bands at 1 k-point): 3.0 min on 16 vCPUs (AMD EPYC).", "Our DFT code, r²SCAN single point, 2 runs (10 atoms): 11 s (3×3×3 k-mesh) and 19 s (5×5×5 k-mesh) on 4 vCPUs (AMD EPYC).", "Our DFT code, r²SCAN single point with band energies, 2 runs (10 atoms, 3×3×3 k-mesh): 14 s (bands at 8 k-points) and 30 s (bands at 37 k-points) on 4 vCPUs (AMD EPYC).", "Our DFT code, HSE06 single point with band energies (10 atoms, 3×3×3 k-mesh, bands at 1 k-point): 50 s on 16 vCPUs (AMD EPYC).", "Our DFT code, r²SCAN single point with band energies (10 atoms, 75 k-points, bands at 4 k-points): 13 s on 4 vCPUs (AMD EPYC).", "Our DFT code, r²SCAN DFPT Γ-point phonons, permittivity and Born charges with their ground state (10 atoms, 75 k-points, further k-points of its own for the field's response): 72 s on 16 vCPUs (AMD EPYC).", "pydefect, finite-size charge corrections, 16 runs: 2 to 3 s each on 4 vCPUs, summing to 39 s.", "Its runs, timed or not, include those on the perfect crystal, and the semilocal search for the defect's structures."]}}